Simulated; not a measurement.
{"formula": "SrCaPdO3", "space_group": "Imm2", "property": "spin–orbit splittings at the band edges", "method": {"name": "r²SCAN with spin–orbit coupling", "program": "dft", "known_error": "In our tests on 11 semiconductors with no atom heavier than tellurium, r²SCAN's split-off energies were typically 5% under the measured ones (in Carrier and Wei, arXiv:cond-mat/0403409), while its gaps are usually too narrow, and its spin splittings have had only one test against measurement (Sakano et al., arXiv:1205.3005)."}, "notes": ["The bands, and so the gap, were made self-consistent with spin–orbit coupling, with no atom moved.", "Coordinates of k are in the reciprocal axes of the conventional cell."], "caution": "Some of these results are doubtful; see the notes after them.", "structure": {"cell": {"a": 3.411, "b": 3.954, "c": 12.533}, "sites": [["Sr", "2a", 0, 0, 0], ["Ca", "2a", 0, 0, 0.2967], ["Pd", "2a", 0, 0, 0.6473], ["O", "2a", 0, 0, 0.4823], ["O", "2a", 0, 0, 0.8085], ["O", "2b", 0, 0.5, 0.6619]], "relaxed_in": "r²SCAN", "starting_structure": "a calculated one, made by putting other elements into a structure from the Materials Project or the Crystallography Open Database and relaxing it with the learned potential PET-OMat"}, "values": {"r²SCAN_gap_without_the_coupling_eV": 0.69, "r²SCAN_gap_with_the_coupling_eV": 0.68, "valence_top_at": "near k = (0, 0.5, 0.17)", "conduction_bottom_at": "near k = (0.01, 0, 0.01)", "valence_spin_splitting_meV": 7, "valence_spin_splitting_coefficient_α_eV_Å": "under 0.05", "conduction_spin_splitting_meV": 2, "conduction_spin_splitting_coefficient_α_eV_Å": 0.29}, "ground_state": {"method": "r²SCAN", "program": "dft", "energy_above_hull_meV_per_atom": 38, "magnetic_order": "none"}, "notes_on_the_results": {"notes": ["r²SCAN's gap with the coupling, 0.68 eV, is well under HSE06's with spin–orbit coupling, 2.15, which can make the spin splittings many times too large.", "Without the coupling, neither edge is a threefold level that lies clear of the other bands, so no split-off energy is given.", "Spins at the valence edge: the band's two branches lie 7.3 meV apart. The edge lies 0.167 Å⁻¹ from the zone-boundary point k = (0, 0.5, 0.5), where time reversal makes them meet, and 1.7 meV higher than the band there. Near that point they have no splitting that is linear in k, or one with a coefficient under 0.05 eV Å. The fit gives about 0.042, which is too small to be resolved here.", "Spins at the conduction edge: the band's two branches lie 1.6 meV apart. The edge lies 0.013 Å⁻¹ from Γ, where time reversal makes them meet, and under 1 meV lower than the band there. Near Γ they part by 2αk, with a linear coefficient α of 0.29 eV Å along [0 1 0] and next to nothing across it. The edge's offset is partly in a direction with less splitting, and parts the levels only as 0.003 Å⁻¹ would at the largest α. The spins keep mostly to one axis, along [1 0 0]. Their component along it makes up 100% of their squared length, with each direction of k weighted by its splitting squared. Rashba's pattern makes up 51% of the spins' squared length, with the same weights.", "The remaining notes are on the crystal's structure and ground state.", "In our tests on compounds of Rh, Ir, Pd, Pt or Au with oxygen or a halogen, so narrow a gap in r²SCAN was typically 45 to 65% narrower than HSE06's, which may itself be too wide."]}, "run_times": {"this_property": ["r²SCAN+SOC single point with band energies (6 atoms, 200 k-points, with a search for the band edges over many further k-points): 19 s on 16 vCPUs (AMD EPYC)."]}}